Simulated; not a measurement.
{"formula": "La6NiSn2", "space_group": "Fm-3m", "property": "orbital make-up of the electronic states", "method": {"name": "r²SCAN, with Löwdin's projections of the states", "program": "our DFT code", "known_error": "In our tests on 61 crystals, our DFT code and VASP agreed within 0.05 eV on a centre and 1 point on a share nine times in ten, but another choice of orbitals often changes a share by 10 to 60% of itself, and typically moves a centre by 0.1 eV, or by 0.3 for an early metal's d and 0.7 for a metal's p."}, "notes": ["Our DFT code projects the states on free atoms' orbitals, made orthogonal by Löwdin's method, and our own script averages over energy, so counts and shares are approximate.", "A shell's centre is the mean energy of the middle 80% of its filled states, over all its element's atoms, and its marks are the means around their 10% and 90% points. Its count includes its share of the bonds, so a formally empty shell has one too.", "Energies are from the Fermi level, and states are counted down to −12 eV, or −17 for La 5d, Sn 5s and Sn 5p. A shell may have gaps between its marks, so its centre is a mean and needn't be a level. Weight in a distant band can pull a mark far out, and the centre too.", "Densities of states are of both spins, and are converged to about 5%, except beside narrow peaks and in dips. Those at the Fermi level are averaged over about 0.1 eV, so beside a steep edge they take in its tail.", "The rest of the states lies in shells that aren't named, such as most elements' outer s, or in no orbital, as between the atoms. Most metals' empty p shells aren't projected on, so their neighbours' counts and shares take in part of that weight.", "The d shell of La is wide enough to take in part of the neighbours' states, so its weight in the filled states and at the Fermi level can be too high.", "The f shell of La is empty in the free atom, so its count is mixed in from other states, and its weight in the filled states and at the Fermi level depends much on the projection.", "These states are calculated without spin–orbit coupling, which would split Sn 5p."], "caution": "The crystal's structure or ground state is in some doubt; see the notes after the results.", "structure": {"cell": {"a": 10.376}, "sites": [["La", "24e", 0.2564, 0, 0], ["Ni", "4a", 0, 0, 0], ["Sn", "8c", 0.25, 0.25, 0.25]], "relaxed_in": "r²SCAN", "starting_structure": "a calculated one from the Alexandria database"}, "values": {"filled_shells": {"La 5d": {"electrons_per_atom": 2.3, "centre_eV": -1.6, "lower_mark_eV": -4.0, "upper_mark_eV": -0.2}, "La 4f": {"electrons_per_atom": 0.2, "centre_eV": -1.37, "lower_mark_eV": -3.2, "upper_mark_eV": -0.2}, "Ni 3d": {"electrons_per_atom": 8.7, "centre_eV": -3.16, "lower_mark_eV": -3.3, "upper_mark_eV": -2.6}, "Sn 5s": {"electrons_per_atom": 1.4, "centre_eV": -7.03, "lower_mark_eV": -7.3, "upper_mark_eV": -6.8}, "Sn 5p": {"electrons_per_atom": 3.0, "centre_eV": -1.77, "lower_mark_eV": -2.6, "upper_mark_eV": -1.1}}, "states_at_the_fermi_level_per_eV_per_atom": 0.87, "mean_states_per_eV_per_atom_in_ranges_from_the_fermi_level": {"−1.5 to 0 eV": 0.78, "−0.3 to 0 eV": 0.81, "0 to 0.3 eV": 1.12, "0 to 1.5 eV": 1.38}, "shares_at_the_fermi_level_percent": {"La 5d": 72, "La 4f": 10, "Ni 3d": 6, "Sn 5p": 4, "the rest": 7}, "states_at_the_fermi_level_per_eV_per_atom_of_its_element": {"La 5d": 0.94, "La 4f": 0.13, "Ni 3d": 0.51, "Sn 5s": 0.009, "Sn 5p": 0.16}}, "ground_state": {"method": "r²SCAN", "program": "our DFT code", "energy_above_hull_meV_per_atom": 60, "magnetic_order": "none"}, "notes_on_the_results": {"notes": ["Within 1.5 eV of the Fermi level the density of states, per eV and atom and averaged over about 0.1 eV, is highest (2.08) at the upper end of that range. Within 1.5 eV of the Fermi level it is lowest (0.39) at −1.00 eV.", "The remaining notes are on the crystal's structure and ground state.", "Another structure of this formula, one from Alexandria in space group P-62m, lies 33 meV per atom below the crystal."]}, "run_times": {"this_property": ["Our DFT code, r²SCAN single point with density of states (9 atoms, 6×6×6 k-mesh, 11×11×11 k-mesh for the density of states): 71 s on 4 vCPUs (Intel Xeon)."]}}